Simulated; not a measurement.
{"formula": "Tl2Sc2SnS6", "space_group": "C2/m", "property": "refractive index and optical absorption", "method": {"name": "r²SCAN+rVV10 by independent particles, moved to HSE06's gap, without excitons, local fields, phonons or spin–orbit coupling", "program": "dft", "known_error": "In our tests on 54 crystals with direct gaps over 1.2 eV, it missed the refractive index measured below the gap by 3% on average, while Abbe numbers were about a quarter too high, and absorption near the edge was often only half the measured."}, "notes": ["If p, d or f levels of Tl form a band edge, spin–orbit coupling mixes them, which can brighten a weak or forbidden transition, though not one that parity forbids, and can shrink the spread between polarisations.", "The onsets share the error of HSE06's gap. In our tests on 150 semiconductors to which it gave 1 to 4 eV, HSE06 missed the measured gap by 0.3 eV on average, and was up to about 1 eV too narrow in ionic ones.", "Coordinates of k are in the reciprocal axes of the conventional cell.", "The remaining notes are on the crystal's structure and ground state.", "Without spin–orbit coupling, a narrow gap in r²SCAN+rVV10 of a compound of Sb, Te, Hg or Tl can be too wide as well as too narrow."], "caution": "Some of these results are doubtful; see the notes after them.", "values": {"refractive_index_at_long_wavelengths": 2.67, "electronic_permittivity": 7.13, "refractive_index_at_589_nm": 2.99, "refractive_index_at_589_nm_by_polarisation": {"at 25° from c": 2.95, "at 41° from a": 3.0, "along b": 3.02}, "birefringence_at_long_wavelengths": 0.046, "birefringence_at_589_nm": 0.069, "abbe_number": null, "onset_of_direct_absorption_at_1_per_μm_eV": 2.12, "onset_above_band_gap_eV": 0.91, "onset_of_direct_absorption_at_10_per_μm_eV": 2.7, "direct_absorption_at_589_nm_per_μm": 0.97, "efficiency_of_an_ideal_solar_cell_0.5_μm_thick_by_direct_absorption_percent": 12.3}, "structure": {"cell": {"a": 6.459, "b": 11.214, "c": 7.849, "beta": 106.27}, "sites": [["Tl", "4g", 0, 0.1685, 0], ["Sc", "4h", 0, 0.3316, 0.5], ["Sn", "2c", 0, 0, 0.5], ["S", "4i", 0.2648, 0, 0.311], ["S", "8j", 0.2314, 0.1644, 0.6902]], "relaxed_in": "r²SCAN+rVV10", "starting_structure": "a calculated one from the Alexandria database"}, "ground_state": {"method": "r²SCAN+rVV10", "program": "dft", "energy_above_hull_meV_per_atom": 26, "magnetic_order": "none"}, "notes_on_the_results": {"notes": ["Every transition is moved up by 0.47 eV, which makes the least direct gap 1.75 eV, as in HSE06. The band gap in HSE06 is 1.22 eV, and without phonons nothing is absorbed between the two.", "The transition across r²SCAN+rVV10's least direct gap, at the zone-boundary point k = (0, 0, 0.5), is weak: its Kane energy 2|p|²/m is 0.34 eV, as a mean over polarisations. The first transition at that point whose mean Kane energy is 1 eV or more lies 0.73 eV higher.", "Direct absorption that is under 1 per μm, but can still matter in a thick piece, begins at the least direct gap of 1.75 eV.", "Some polarisation reaches 1 per μm at 1.81 eV, and at 2.25 eV all of them do, a spread of 0.44 eV. The first polarisation lies at 48° from c and the last at 13° from a, 71° apart.", "Up to 9 eV, the mean ε₂, smoothed by 0.1 eV, has a peak of 12 at 5.4 eV.", "Light of 589 nm lies above the direct gap, so the index there is the real part of a complex one, which we haven't tested and which can change fast with the wavelength. The mean index rises by 0.2437 from 656 to 486 nm, for an Abbe number of 8.2, which doesn't count, since the crystal absorbs at or near those wavelengths.", "Sunlight (AM1.5G) offers 39.2 mA/cm² above the band gap of 1.22 eV, of which a film 500 nm thick on a mirror, with no reflection at its front, absorbs 14.9 by direct transitions. With only the radiative loss of a perfect absorber with that gap, a film's efficiency would be 12.3%. With so indirect a gap a real film also absorbs with a phonon's help, as silicon does, and could be far more efficient."]}, "run_times": {"this_property": ["HSE06 single point with band energies (11 atoms, 80 k-points, bands at 6 k-points): 39 s on 16 vCPUs (Intel Xeon).", "r²SCAN+rVV10 single point with independent-particle optics (11 atoms, 120 k-points, 60-point k-mesh for the optics, 110 bands, k·p interpolation between the k-points): 96 s on 4 vCPUs (Intel Xeon).", "r²SCAN+rVV10 single point with independent-particle optics (11 atoms, 120 k-points, 1 k-point for the optics, 27 empty bands): 45 s on 4 vCPUs (Intel Xeon).", "Together these used 20 vCPU-minutes."]}}